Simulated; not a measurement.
{"formula": "Li8PuS6", "space_group": "R-3", "property": "magnetic ground state among collinear orders", "method": {"name": "r²SCAN", "program": "dft", "known_error": "On compounds of Ce, Yb and the actinides in our tests, it told rightly whether a magnet has a net moment or is an antiferromagnet in 29 of 41, and gave moments to 30 of 43 that have no magnetic order."}, "notes": ["The moments are spins alone, and a site's is that within a sphere whose radius is about 0.4 of its atom's shortest bond.", "The values with spin–orbit coupling rest on a further run, with no atom moved and the spins started along c. All the others leave it out. A small change in an actinide's spin doesn't show that the coupling matters little.", "A partly filled 5f shell has several states in r²SCAN, and a calculation can end in one that is up to 0.1 eV per atom above the lowest, with another gap and another ranking of the magnetic orders.", "The moments on plutonium are the spins alone, without the orbital moment, which opposes the spin and is usually as large or larger. The real moments on plutonium, and their order, may be quite different, or they may vanish.", "r²SCAN puts the filled 5f levels of plutonium too high and the empty ones too low, so the real gap may be much wider than r²SCAN's."], "caution": "Some of these results are doubtful; see the notes after them.", "structure": {"cell": {"a": 6.839, "c": 19.157}, "sites": [["Li", "6c", 0, 0, 0.3379], ["Li", "18f", 0.0092, 0.3528, 0.8773], ["Pu", "3a", 0, 0, 0], ["S", "18f", 0.0061, 0.3255, 0.081]], "relaxed_in": "r²SCAN", "starting_structure": "a calculated one from the Alexandria database"}, "values": {"magnetic_order": "ferromagnetic", "kind_of_order_is_decided_in_this_method": false, "net_moment_μB_per_formula_unit": 4.0, "magnetisation_T": 0.18, "site_moments_μB": {"Pu": 3.99, "S": -0.03}, "with_spin_orbit": {"sizes_of_spin_moments_μB": {"Pu": 3.77}, "net_spin_moment_μB_per_formula_unit": 3.85}, "without_it_on_the_same_k_points": {"sizes_of_spin_moments_μB": {"Pu": 3.99}, "net_spin_moment_μB_per_formula_unit": 4.0}, "list_of_orders_from_another_structure_or_filling": [{"order": "spins opposed in 2/3 of the Pu–Pu pairs at 6.83 Å and 1/3 at 7.52 Å", "energy_meV_per_magnetic_atom": -132}, {"order": "spins opposed in 2/3 of the Pu–Pu pairs at 6.83 Å and 2/3 at 7.52 Å", "energy_meV_per_magnetic_atom": -131}, {"order": "parallel spins", "energy_meV_per_magnetic_atom": 0}, {"order": "spins opposed in none of the Pu–Pu pairs at 6.83 Å and all at 7.52 Å", "energy_meV_per_magnetic_atom": 44}]}, "ground_state": {"method": "r²SCAN", "program": "dft", "energy_above_hull_meV_per_atom": 6}, "notes_on_the_results": {"notes": ["By their coarse meshes of k-points, the list's energies can be several meV off.", "The magnetic order is undecided, since the lowest states are too close to rank with confidence. One of them has opposed spins and no net moment, and the values are for another.", "This is the lowest state found from four collinear starts. The list's distances and energies, per Pu, are from rougher runs with fewer k-points, on the structure to which parallel spins first relaxed. With the two compared states relaxed and with the full k-points, the best other state lies within 0.1 meV per Pu of it. The gap depends on the order: in r²SCAN and on the same k-points, another state, with opposed spins and no net moment, has a gap that is 0.12 eV wider.", "Parallel spins gain 138 meV per Pu by a distortion that changes the crystal's symmetry, to which an opposed order led, and the comparison allows for that. Much of that gain may come from another filling of the f orbitals, and not from the atoms' moves.", "A distortion to a lower symmetry strains the crystal by up to 0.4% and shifts atoms by up to 0.01 Å, which is averaged out in the structure that is given.", "The list is from before parallel spins gained 138 meV per Pu, so its differences hold much of that gain, and aren't couplings of the spins."]}}